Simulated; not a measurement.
{"formula": "La4As3", "space_group": "I-43d", "property": "surface energy and work function", "of": {"face": "(1 0 0)", "terminations": ["half a plane of As, with 2 La at 0.53 Å beneath it as cut", "half a plane of As, with 2 La at 0.52 Å beneath it as cut"]}, "method": {"name": "r²SCAN+rVV10 on a slab", "program": "dft", "known_error": "In our r²SCAN tests, work functions were 0.2 eV too low on average and up to 0.7 (37 faces of 16 crystals), and five elements' mean surface energies within 21% of measurement; compounds' are untested."}, "notes": ["The surface stress is rough: in our test on one face of a metal, it went from 0.8 to 1.9 N/m with the mesh and the thickness.", "The cut leaves half of one plane on each side, and a face that ends in a whole plane can have very different values.", "The cut breaks 19.0 La–As (3.03 to 3.34 Å) and 9.5 La–La (3.57 to 3.98 Å) bonds per nm², for the two new faces together.", "The slab's two sides differ, so its energy and stress are their means, and any pair of numbers is in the order of the terminations.", "The slab is bare and stoichiometric. A learned potential (PET-OMat) chose its cut and starting positions, from which r²SCAN+rVV10 relaxed it, with its middle held. A reconstruction may have been missed, and no other thickness was tried."], "values": {"mean_surface_energy_J_per_m2": 1.13, "work_function_eV": [2.84, 2.81], "mean_tensile_surface_stress_averaged_over_directions_N_per_m": 0.3, "outer_atoms_move_out_from_slab_middle_A": [{"As": -0.32}, {"As": -0.3}]}, "structure": {"cell": {"a": 9.18}, "sites": [["La", "16c", 0.0678, 0.0678, 0.0678], ["As", "12a", 0.375, 0, 0.25]], "relaxed_in": "r²SCAN+rVV10", "starting_structure": "a calculated one from the Materials Project", "slab": {"atoms": 84, "thickness_A": 13.8, "surface_cell": {"a": 9.18, "b": 18.36, "gamma": 90.0}}}, "ground_state": {"method": "r²SCAN+rVV10", "program": "dft", "energy_above_hull_meV_per_atom": 21, "magnetic_order": "none"}, "notes_on_the_results": {"notes": ["Another cut of this face gives 1.13 J/m², as the mean of its two sides.", "Another cut of this face gives 1.22 J/m²."]}, "run_times": {"this_property": ["The learned potential PET-OMat, first guess at the structure, which DFT may not use (14 atoms): 10 s on 4 vCPUs (AMD EPYC).", "The learned potential PET-OMat, screening and relaxations of candidate slabs, 3 runs (at most 112 atoms): from 55 s (1 face) to 2.7 min (8 faces) on 16 vCPUs (AMD EPYC), summing to 4.8 min.", "r²SCAN+rVV10 relaxation in a fixed cell, 7 runs (cell with vacuum): from 76 s (28 atoms, 25 k-points, 5 steps) to 14 min (84 atoms, 10 k-points, 6 steps) on 16 vCPUs (AMD EPYC), summing to 35 min.", "r²SCAN+rVV10 single point, 13 runs: from 35 s (14 atoms, 490 k-points) to 10 min (84 atoms, 21 k-points, cell with vacuum) on 16 vCPUs (AMD EPYC), summing to 41 min.", "Together these used 21 vCPU-hours.", "These runs were for 7 cuts of its faces together."]}}